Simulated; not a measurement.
{"formula": "Rb2Ca(SeO3)2", "space_group": "R-3m", "property": "orbital make-up of the electronic states", "method": {"name": "r²SCAN, with Löwdin's projections of the states", "program": "our DFT code", "known_error": "In our tests on 61 crystals, our DFT code and VASP agreed within 0.05 eV on a centre and 1 point on a share nine times in ten, but another choice of orbitals often changes a share by 10 to 60% of itself, and typically moves a centre by 0.1 eV, or by 0.3 for an early metal's d and 0.7 for a metal's p."}, "notes": ["Our DFT code projects the states on free atoms' orbitals, made orthogonal by Löwdin's method, and our own script averages over energy, so counts and shares are approximate.", "A shell's centre is the mean energy of the middle 80% of its filled states, over all its element's atoms, and its marks are the means around their 10% and 90% points. Its count includes its share of the bonds, so a formally empty shell has one too.", "What a shell has below the lowest energy that is counted, as in the 2s bands of N, O and F, is left out, so its count can be short.", "Energies are from the valence-band top, and states are counted down to −12 eV, or −17 for Rb 4p. A shell may have gaps between its marks, so its centre is a mean and needn't be a level. Weight in a distant band can pull a mark far out, and the centre too.", "The shares of the highest filled and the lowest empty state are means over any states that are degenerate with them. Those within 0.3 eV can differ, since a flatter band nearby can outweigh that state.", "The rest of the states lies in shells that aren't named, such as most elements' outer s, or in no orbital, as between the atoms. Most metals' empty p shells aren't projected on, so their neighbours' counts and shares take in part of that weight.", "The empty d shell of Ca is projected on for the shares, and not for the counts.", "The d shell of Ca is wide enough to take in part of the neighbours' states, so its weight in the filled states can be too high.", "These states are calculated without spin–orbit coupling, which would split Rb 4p and Se 4p.", "The remaining notes are on the crystal's structure and ground state.", "The gap in r²SCAN is typically 20 to 30% too narrow, by our tests."], "values": {"filled_shells": {"Rb 4p": {"electrons_per_atom": 6.0, "centre_eV": -9.12, "lower_mark_eV": -9.5, "upper_mark_eV": -8.8}, "Se 4p": {"electrons_per_atom": 2.2, "centre_eV": -4.59, "lower_mark_eV": -6.0, "upper_mark_eV": -1.3}, "O 2p": {"electrons_per_atom": 5.0, "centre_eV": -2.24, "lower_mark_eV": -5.4, "upper_mark_eV": -0.5}}, "shares_within_0.3_eV_of_the_valence_band_top_percent": {"O 2p": 73, "Se 4p": 12, "the rest": 15}, "shares_within_0.3_eV_of_the_conduction_band_bottom_percent": {"Se 4p": 44, "O 2p": 28, "Ca 3d": 1, "the rest": 26}, "shares_of_the_highest_filled_state_percent": {"O 2p": 74, "Se 4p": 12, "the rest": 14}, "shares_of_the_lowest_empty_state_percent": {"Se 4p": 42, "O 2p": 29, "the rest": 29}}, "structure": {"cell": {"a": 5.831, "c": 19.765}, "sites": [["Rb", "6c", 0, 0, 0.1972], ["Ca", "3a", 0, 0, 0], ["Se", "6c", 0, 0, 0.3746], ["O", "18h", 0.1532, 0.8468, 0.59]], "relaxed_in": "r²SCAN", "starting_structure": "a calculated one, made by putting other elements into a structure from the Materials Project or the Crystallography Open Database and relaxing it with the learned potential PET-OMat"}, "ground_state": {"method": "r²SCAN", "program": "our DFT code", "energy_above_hull_meV_per_atom": 0, "magnetic_order": "none"}, "notes_on_the_results": {"notes": ["The highest energy at which Rb 4p holds most of the states is −8.70 eV, and the next band begins 3.35 eV above that."]}, "run_times": {"this_property": ["Our DFT code, r²SCAN single point with density of states, 2 runs (11 atoms, 5×5×5 k-mesh, 12×12×12 k-mesh for the density of states): 18 to 26 s each on 16 vCPUs (Intel Xeon).", "Of these, the runs added for the analysis of the shells (methods run: r²SCAN) used 4.8 vCPU-minutes.", "Of these, the runs added for the analysis of the band edges (methods run: r²SCAN) used 6.9 vCPU-minutes.", "A calculation may also rest on runs that weren't added for it."]}}